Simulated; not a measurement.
{"formula": "Sc3CrO6", "space_group": "R-3", "property": "the optical frequencies, with the atoms that move in each", "method": {"name": "lattice dynamics at Γ, starting from the crystal as relaxed in PBEsol", "program": "our DFT code", "run_in": "PBEsol", "as_run": ["Our DFT code calculated the vibrations at Γ by perturbation theory in PBEsol, for the relaxed crystal, in its magnetic order and averaged over that order's domains."], "in_general": "The harmonic frequencies at the zone centre of the primitive cell are calculated in the ground state's own method and magnetic order, for a metal or an insulator. They leave out the longitudinal shift, anharmonicity and the rest of the zone, so they can't show that a crystal is stable. Against 15 or more crystals' measurements, r²SCAN's and HSE06's highest frequency was typically 2 or 3% off, more if soft. Our DFT code gives the force constants, or VASP the forces on displaced atoms, from which our own scripts take them. The scripts impose the crystal's symmetry and the acoustic sum rule, and find the modes."}, "notes": ["Our DFT code calculated the vibrations at Γ by perturbation theory in PBEsol, for the relaxed crystal, in its magnetic order and averaged over that order's domains."], "values": {"lowest_optical_vibration_at_Γ_in_cm⁻¹": 160, "highest_vibration_at_Γ_without_the_longitudinal_shift_in_cm⁻¹": 679}, "structure": {"cell": {"a": 8.729, "c": 10.146}, "sites": [["Sc", "18f", 0.0431, 0.2676, 0.2042], ["Cr", "3a", 0, 0, 0], ["Cr", "3b", 0, 0, 0.5], ["O", "18f", 0.0248, 0.2083, 0.401], ["O", "18f", 0.0276, 0.1867, 0.8791]], "relaxed_in": "PBEsol", "starting_structure": "a calculated one from the Alexandria database"}, "notes_on_the_results": {"notes": ["Optical vibrations at Γ in cm⁻¹, each with the element that has the largest share of its kinetic energy: 160 (×2, 58% Sc), 168 (50% Sc), 206 (89% Sc), 216 (×2, 42% Cr), 228 (×2, 85% Sc), 237 (65% Sc), 246 (91% Sc), 265 (×2, 50% Sc), 276 (63% Cr), 307 (×2, 35% O), 310 (×2, 62% O), 323 (57% Sc), 324 (77% O), 326 (×2, 47% O), 344 (66% O), 349 (×2, 56% O), 368 (×2, 65% O), 380 (83% O), 381 (×2, 66% Sc), 394 (92% O), 394 (×2, 63% O), 395 (76% O), 414 (×2, 87% O), 418 (67% O), 423 (×2, 60% O), 423 (78% O), 439 (97% O), 459 (57% O), 464 (×2, 77% O), 505 (×2, 92% O), 518 (75% O), 524 (×2, 88% O), 560 (×2, 99% O), 581 (96% O), 616 (×2, 91% O), 623 (×2, 97% O), 645 (96% O), 679 (98% O). In a polar crystal these are the transverse frequencies.", "Each element's frequency in cm⁻¹, if one of its atoms moved in every primitive cell, all in step, with the other atoms held, as a root mean square over sites and directions: Sc 302, Cr 334 and O 454. The root mean square of all the frequencies at Γ, with the three acoustic ones as zero, is 403 cm⁻¹."]}, "run_times": {"this_calculation": ["Our DFT code, PBEsol DFPT Γ-point phonons with their ground state (40 atoms, 50 k-points, spin-polarised): 79 min on 16 vCPUs (AMD EPYC)."]}}